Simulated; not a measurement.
{"series": "Responses to fields and strains: AlN with 4 Zn on cation sites and 4 X on cation sites, in a cell of 48 formula units, as a film at +1% strain", "what_changes": "the element X", "about": "These values are gathered from the members' own records, and the series may have further members that aren't given here. A pair of members is compared in the methods that have both. The methods disagree on it if two put it in opposite orders, each by more than any stated margin, and it's otherwise too close to tell if one is within that margin. Signs are counted likewise. A percentage is null where the mean size is within the margin. Agreement between methods doesn't show that they're right.", "quantities": [{"quantity": "the wurtzite phase's static permittivity along c", "methods_and_checks": ["DFT, for one domain at 0 K, from structures that the learned potential PET-MAD proposed. Each functional has its own relaxations. Against measurements, the static permittivity of stress-free cells in r²SCAN+rVV10 had errors of −35 to +15% (9 values) in AlN and its alloys."], "members": [{"member": "Ti", "r²SCAN+rVV10": 11.87, "r²SCAN": 11.89, "PBEsol": 12.81, "LDA": 12.51}, {"member": "Zr", "r²SCAN+rVV10": 12.0, "r²SCAN": 12.06, "PBEsol": 12.96, "LDA": 12.6}, {"member": "Hf", "r²SCAN+rVV10": 11.63, "r²SCAN": 11.69, "PBEsol": 12.54, "LDA": 12.19}, {"member": "Si", "r²SCAN+rVV10": 9.73, "r²SCAN": 9.76, "PBEsol": 10.46, "LDA": 10.17}], "agreement": {"margin": 0.05, "all methods": {"on_each_member's_sign": {"agree": 4, "disagree": 0}, "on_each_pair's_order": {"agree": 6, "disagree": 0}}, "r²SCAN against r²SCAN+rVV10": {"on_each_member's_sign": {"agree": 4, "disagree": 0}, "on_each_pair's_order": {"agree": 6, "disagree": 0}, "mean_difference": 0.0425, "mean_absolute_difference_as_percent_of_the_mean_size": 0.4, "mean_absolute_difference_in_changes_between_members_as_percent_of_their_mean_size": 2.1}, "PBEsol against r²SCAN+rVV10": {"on_each_member's_sign": {"agree": 4, "disagree": 0}, "on_each_pair's_order": {"agree": 6, "disagree": 0}, "mean_difference": 0.885, "mean_absolute_difference_as_percent_of_the_mean_size": 7.8, "mean_absolute_difference_in_changes_between_members_as_percent_of_their_mean_size": 10.2}, "LDA against r²SCAN+rVV10": {"on_each_member's_sign": {"agree": 4, "disagree": 0}, "on_each_pair's_order": {"agree": 6, "disagree": 0}, "mean_difference": 0.56, "mean_absolute_difference_as_percent_of_the_mean_size": 5.0, "mean_absolute_difference_in_changes_between_members_as_percent_of_their_mean_size": 9.1}}}, {"quantity": "the wurtzite phase's e33, in C/m²", "methods_and_checks": ["DFT, for one domain at 0 K, from structures that the learned potential PET-MAD proposed. Each functional has its own relaxations. Against measurements, the constants e of stress-free cells in r²SCAN+rVV10 had errors of −13 to +24% (14 values) in AlN and its alloys."], "members": [{"member": "Ti", "r²SCAN+rVV10": 1.98, "r²SCAN": 1.91, "PBEsol": 2.1, "LDA": 2.19}, {"member": "Zr", "r²SCAN+rVV10": 1.98, "r²SCAN": 1.91, "PBEsol": 2.1, "LDA": 2.19}, {"member": "Hf", "r²SCAN+rVV10": 1.98, "r²SCAN": 1.91, "PBEsol": 2.09, "LDA": 2.17}, {"member": "Si", "r²SCAN+rVV10": 1.58, "r²SCAN": 1.53, "PBEsol": 1.68, "LDA": 1.75}], "agreement": {"margin": 0.015, "all methods": {"on_each_member's_sign": {"agree": 4, "disagree": 0}, "on_each_pair's_order": {"agree": 3, "disagree": 0, "too_close_to_tell": 3}}, "r²SCAN against r²SCAN+rVV10": {"on_each_member's_sign": {"agree": 4, "disagree": 0}, "on_each_pair's_order": {"agree": 3, "disagree": 0, "too_close_to_tell": 3}, "mean_difference": -0.065, "mean_absolute_difference_as_percent_of_the_mean_size": 3.5, "mean_absolute_difference_in_changes_between_members_as_percent_of_their_mean_size": 5.0}, "PBEsol against r²SCAN+rVV10": {"on_each_member's_sign": {"agree": 4, "disagree": 0}, "on_each_pair's_order": {"agree": 3, "disagree": 0, "too_close_to_tell": 3}, "mean_difference": 0.112, "mean_absolute_difference_as_percent_of_the_mean_size": 6.0, "mean_absolute_difference_in_changes_between_members_as_percent_of_their_mean_size": 5.8}, "LDA against r²SCAN+rVV10": {"on_each_member's_sign": {"agree": 4, "disagree": 0}, "on_each_pair's_order": {"agree": 3, "disagree": 0, "too_close_to_tell": 3}, "mean_difference": 0.195, "mean_absolute_difference_as_percent_of_the_mean_size": 10.4, "mean_absolute_difference_in_changes_between_members_as_percent_of_their_mean_size": 11.7}}}, {"quantity": "the wurtzite phase's d33 with its plane clamped, in pm/V", "methods_and_checks": ["DFT, for one domain at 0 K, from structures that the learned potential PET-MAD proposed. Each functional has its own relaxations. Against measurements, the constants d of stress-free cells in r²SCAN+rVV10 had errors of −22 to +28% (9 values) in AlN and its alloys."], "members": [{"member": "Ti", "r²SCAN+rVV10": 6.53, "r²SCAN": 6.3, "PBEsol": 7.61, "LDA": 7.62}, {"member": "Zr", "r²SCAN+rVV10": 6.69, "r²SCAN": 6.45, "PBEsol": 7.8, "LDA": 7.76}, {"member": "Hf", "r²SCAN+rVV10": 6.66, "r²SCAN": 6.43, "PBEsol": 7.72, "LDA": 7.67}, {"member": "Si", "r²SCAN+rVV10": 4.49, "r²SCAN": 4.35, "PBEsol": 5.18, "LDA": 5.14}], "agreement": {"margin": 0.05, "all methods": {"on_each_member's_sign": {"agree": 4, "disagree": 0}, "on_each_pair's_order": {"agree": 4, "disagree": 0, "too_close_to_tell": 2}}, "r²SCAN against r²SCAN+rVV10": {"on_each_member's_sign": {"agree": 4, "disagree": 0}, "on_each_pair's_order": {"agree": 5, "disagree": 0, "too_close_to_tell": 1}, "mean_difference": -0.21, "mean_absolute_difference_as_percent_of_the_mean_size": 3.4, "mean_absolute_difference_in_changes_between_members_as_percent_of_their_mean_size": 4.5}, "PBEsol against r²SCAN+rVV10": {"on_each_member's_sign": {"agree": 4, "disagree": 0}, "on_each_pair's_order": {"agree": 5, "disagree": 0, "too_close_to_tell": 1}, "mean_difference": 0.985, "mean_absolute_difference_as_percent_of_the_mean_size": 16.2, "mean_absolute_difference_in_changes_between_members_as_percent_of_their_mean_size": 19.0}, "LDA against r²SCAN+rVV10": {"on_each_member's_sign": {"agree": 4, "disagree": 0}, "on_each_pair's_order": {"agree": 4, "disagree": 0, "too_close_to_tell": 2}, "mean_difference": 0.955, "mean_absolute_difference_as_percent_of_the_mean_size": 15.7, "mean_absolute_difference_in_changes_between_members_as_percent_of_their_mean_size": 20.5}}}, {"quantity": "the wurtzite phase's thickness coupling kt², in %", "methods_and_checks": ["DFT, for one domain at 0 K, from structures that the learned potential PET-MAD proposed. Each functional has its own relaxations. Against measurements, the coupling of stress-free cells in r²SCAN+rVV10 had errors of −4 to +94% (7 values) in AlN and its alloys."], "members": [{"member": "Ti", "r²SCAN+rVV10": 11.0, "r²SCAN": 10.3, "PBEsol": 12.3, "LDA": 13.1}, {"member": "Zr", "r²SCAN+rVV10": 11.1, "r²SCAN": 10.4, "PBEsol": 12.5, "LDA": 13.2}, {"member": "Hf", "r²SCAN+rVV10": 11.3, "r²SCAN": 10.6, "PBEsol": 12.7, "LDA": 13.4}, {"member": "Si", "r²SCAN+rVV10": 7.6, "r²SCAN": 7.1, "PBEsol": 8.6, "LDA": 9.1}], "agreement": {"margin": 0.15, "all methods": {"on_each_member's_sign": {"agree": 4, "disagree": 0}, "on_each_pair's_order": {"agree": 5, "disagree": 0, "too_close_to_tell": 1}}, "r²SCAN against r²SCAN+rVV10": {"on_each_member's_sign": {"agree": 4, "disagree": 0}, "on_each_pair's_order": {"agree": 5, "disagree": 0, "too_close_to_tell": 1}, "mean_difference": -0.65, "mean_absolute_difference_as_percent_of_the_mean_size": 6.3, "mean_absolute_difference_in_changes_between_members_as_percent_of_their_mean_size": 5.4}, "PBEsol against r²SCAN+rVV10": {"on_each_member's_sign": {"agree": 4, "disagree": 0}, "on_each_pair's_order": {"agree": 5, "disagree": 0, "too_close_to_tell": 1}, "mean_difference": 1.27, "mean_absolute_difference_as_percent_of_the_mean_size": 12.4, "mean_absolute_difference_in_changes_between_members_as_percent_of_their_mean_size": 11.6}, "LDA against r²SCAN+rVV10": {"on_each_member's_sign": {"agree": 4, "disagree": 0}, "on_each_pair's_order": {"agree": 5, "disagree": 0, "too_close_to_tell": 1}, "mean_difference": 1.95, "mean_absolute_difference_as_percent_of_the_mean_size": 19.0, "mean_absolute_difference_in_changes_between_members_as_percent_of_their_mean_size": 16.1}}}, {"quantity": "the wurtzite phase's C33, in GPa", "methods_and_checks": ["DFT, for one domain at 0 K, from structures that the learned potential PET-MAD proposed. Each functional has its own relaxations. Against measurements, the stiffness of stress-free cells in r²SCAN+rVV10 had errors of −16 to +14% (19 values) in AlN and its alloys."], "members": [{"member": "Ti", "r²SCAN+rVV10": 303.0, "r²SCAN": 304.0, "PBEsol": 276.0, "LDA": 288.0}, {"member": "Zr", "r²SCAN+rVV10": 296.0, "r²SCAN": 296.0, "PBEsol": 270.0, "LDA": 282.0}, {"member": "Hf", "r²SCAN+rVV10": 296.0, "r²SCAN": 297.0, "PBEsol": 271.0, "LDA": 283.0}, {"member": "Si", "r²SCAN+rVV10": 353.0, "r²SCAN": 352.0, "PBEsol": 324.0, "LDA": 340.0}], "agreement": {"margin": 1.5, "all methods": {"on_each_member's_sign": {"agree": 4, "disagree": 0}, "on_each_pair's_order": {"agree": 5, "disagree": 0, "too_close_to_tell": 1}}, "r²SCAN against r²SCAN+rVV10": {"on_each_member's_sign": {"agree": 4, "disagree": 0}, "on_each_pair's_order": {"agree": 5, "disagree": 0, "too_close_to_tell": 1}, "mean_difference": 0.25, "mean_absolute_difference_as_percent_of_the_mean_size": 0.2, "mean_absolute_difference_in_changes_between_members_as_percent_of_their_mean_size": 3.9}, "PBEsol against r²SCAN+rVV10": {"on_each_member's_sign": {"agree": 4, "disagree": 0}, "on_each_pair's_order": {"agree": 5, "disagree": 0, "too_close_to_tell": 1}, "mean_difference": -26.8, "mean_absolute_difference_as_percent_of_the_mean_size": 8.6, "mean_absolute_difference_in_changes_between_members_as_percent_of_their_mean_size": 7.3}, "LDA against r²SCAN+rVV10": {"on_each_member's_sign": {"agree": 4, "disagree": 0}, "on_each_pair's_order": {"agree": 5, "disagree": 0, "too_close_to_tell": 1}, "mean_difference": -13.8, "mean_absolute_difference_as_percent_of_the_mean_size": 4.4, "mean_absolute_difference_in_changes_between_members_as_percent_of_their_mean_size": 3.9}}}]}